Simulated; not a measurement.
{"formula": "SrCaFe(PO4)2", "space_group": "P-1", "property": "phonon spectrum", "method": {"name": "harmonic phonons by finite displacements in r²SCAN+U", "program": "The DFT code for the forces and phonopy 4.13 for the interpolation, with our own scripts for the force constants and sums", "known_error": "In our tests of r²SCAN on magnetic insulators, mostly with a U, the highest optical frequency at Γ, without any longitudinal shift, was typically 1% from the measured one and at worst 35% (17 crystals), and the entropy, which lacks the spins' part, up to 22% too low (4)."}, "notes": ["The force constants are from frozen waves at 8 distinct wavevectors, on a superlattice that is at least 11 Å across.", "The LO–TO splitting is from Born charges and ε∞ found by perturbation theory with PBEsol+U, on the crystal as relaxed in PBEsol+U, with a U of 3.5 eV on Fe, so the longitudinal modes and the highest frequency are less sure than the rest.", "The optical frequencies at Γ are without the shift of the longitudinal modes.", "The sums over the modes are given whether or not the crystal survives to each temperature, and leave out anharmonicity, thermal expansion and the spins' part.", "An instability between the calculated wavevectors could be missed, as could a weak one to a uniform strain.", "The Debye temperature is that of a Debye spectrum with the same mean frequency, and can lie far from the usual one, which rests on the sound waves.", "The dispersion's lines are in the reciprocal axes of the conventional cell, and run from Γ up to the wave that doubles the primitive cell. A point with * is interpolated, which is least sure for the lowest branches, and can make a real mode imaginary. At ζ = 0 the longitudinal modes have their shift for that direction.", "Wavevectors q are in the reciprocal axes of the conventional cell.", "The remaining notes are on the crystal's structure and ground state.", "In our tests on oxides, the gap in r²SCAN with a U missed measured ones by 0.5 eV on average, and was about as often too wide as too narrow.", "r²SCAN+U can choose the wrong magnetic order, or give one to a crystal that really has none."], "caution": "The crystal's structure or ground state is in some doubt; see the notes after the results.", "values": {"has_imaginary_modes": false, "highest_frequency_cm-1": 1153, "optical_frequencies_at_gamma_cm-1": [66, 94, 98, 106, 108, 115, 117, 120, 129, 134, 138, 144, 150, 159, 166, 171, 177, 181, 185, 189, 202, 212, 215, 217, 221, 224, 234, 235, 248, 262, 262, 278, 286, 289, 295, 300, 303, 323, 336, 420, 426, 427, 431, 439, 441, 472, 477, 546, 547, 552, 555, 559, 566, 567, 574, 592, 598, 616, 625, 915, 919, 932, 951, 956, 960, 966, 977, 994, 995, 1054, 1056, 1081, 1088, 1093, 1138], "highest_longitudinal_frequency_at_gamma_cm-1": 1153, "frequencies_at_zone_boundary_cm-1": {"q = (0, 1/2, 1/2)": [46, 58, 66, 80, 92, 93, 105, 108, 115, 117, 128, 134, 143, 147, 154, 162, 169, 170, 172, 184, 191, 191, 198, 206, 209, 214, 218, 228, 229, 237, 240, 248, 262, 270, 278, 285, 289, 293, 297, 301, 326, 332, 420, 423, 431, 432, 450, 453, 458, 468, 542, 545, 547, 559, 567, 568, 577, 579, 594, 599, 618, 627, 921, 922, 936, 951, 959, 966, 968, 972, 1002, 1025, 1051, 1065, 1084, 1094, 1121, 1146], "q = (1/2, 0, 0)": [48, 79, 80, 81, 98, 105, 108, 117, 122, 123, 136, 138, 143, 144, 152, 154, 157, 158, 166, 168, 174, 192, 205, 207, 209, 210, 213, 222, 227, 236, 244, 251, 268, 269, 284, 285, 300, 304, 311, 325, 325, 326, 415, 423, 433, 438, 447, 457, 458, 470, 544, 552, 557, 565, 569, 570, 571, 572, 594, 602, 611, 619, 915, 916, 950, 951, 956, 962, 968, 979, 984, 1026, 1061, 1065, 1104, 1105, 1118, 1127], "q = (1/2, 1/2, 0)": [58, 76, 85, 93, 96, 105, 110, 118, 124, 126, 138, 146, 147, 148, 155, 161, 162, 173, 175, 178, 179, 187, 192, 198, 202, 206, 225, 228, 231, 241, 242, 248, 250, 262, 279, 286, 298, 300, 317, 322, 324, 334, 420, 424, 434, 436, 450, 455, 459, 471, 544, 545, 552, 560, 562, 564, 568, 584, 597, 600, 611, 618, 915, 918, 944, 948, 959, 963, 968, 980, 984, 1014, 1058, 1090, 1098, 1106, 1108, 1133], "q = (0, 0, 1/2)": [58, 62, 63, 64, 76, 99, 102, 110, 112, 117, 124, 128, 134, 139, 147, 158, 160, 167, 168, 172, 176, 182, 188, 199, 214, 216, 221, 222, 227, 228, 242, 256, 258, 269, 279, 285, 288, 295, 304, 307, 326, 365, 417, 428, 429, 433, 440, 443, 468, 477, 546, 548, 553, 554, 566, 568, 572, 575, 595, 595, 623, 629, 915, 919, 934, 950, 960, 960, 970, 991, 996, 1010, 1048, 1060, 1084, 1086, 1143, 1145], "q = (1/2, 1/2, 1/2)": [59, 73, 86, 93, 100, 103, 110, 113, 120, 123, 140, 145, 147, 151, 157, 158, 161, 164, 164, 182, 183, 189, 192, 200, 203, 210, 226, 229, 231, 242, 245, 247, 253, 259, 283, 286, 295, 299, 318, 320, 321, 338, 420, 427, 434, 436, 447, 453, 463, 468, 544, 544, 558, 559, 562, 564, 568, 585, 596, 598, 615, 616, 916, 916, 945, 948, 958, 963, 964, 982, 985, 1012, 1071, 1082, 1098, 1100, 1111, 1134], "q = (0, 1/2, 0)": [59, 72, 78, 83, 94, 95, 101, 112, 115, 123, 128, 130, 133, 146, 152, 161, 164, 168, 176, 176, 189, 189, 194, 198, 208, 211, 218, 221, 230, 233, 237, 254, 263, 272, 280, 284, 290, 292, 303, 305, 332, 338, 418, 425, 429, 434, 442, 459, 459, 467, 541, 546, 547, 561, 566, 571, 574, 578, 593, 602, 619, 626, 919, 922, 940, 950, 960, 962, 967, 976, 996, 1023, 1063, 1064, 1096, 1104, 1116, 1128], "q = (1/2, 0, 1/2)": [66, 76, 84, 85, 93, 106, 107, 111, 120, 122, 130, 133, 144, 144, 152, 152, 158, 159, 160, 176, 177, 190, 193, 199, 211, 214, 220, 224, 228, 232, 248, 251, 269, 270, 284, 288, 299, 305, 307, 324, 325, 333, 413, 424, 434, 435, 448, 454, 458, 469, 544, 552, 555, 564, 568, 570, 572, 575, 595, 598, 616, 620, 915, 916, 950, 951, 956, 962, 968, 977, 984, 1024, 1062, 1068, 1091, 1105, 1124, 1132]}, "dispersion_cm-1": {"(ζ, 0, 0)": {"ζ = 0": [0, 0, 0, 66, 93, 100, 106, 108, 117, 120, 123, 134, 134, 138, 144, 150, 159, 166, 174, 177, 185, 186, 189, 202, 212, 215, 217, 221, 234, 234, 242, 248, 262, 265, 283, 287, 289, 295, 303, 323, 332, 351, 420, 426, 428, 433, 439, 443, 472, 477, 547, 552, 553, 555, 561, 567, 574, 574, 592, 606, 616, 625, 916, 919, 932, 955, 960, 964, 977, 991, 994, 995, 1056, 1066, 1088, 1093, 1128, 1138], "ζ = 1/4*": [39, 44, 82, 83, 94, 99, 106, 112, 118, 122, 130, 136, 138, 142, 148, 154, 162, 163, 170, 174, 177, 187, 191, 203, 208, 210, 216, 223, 228, 231, 241, 254, 260, 270, 280, 288, 296, 301, 313, 320, 329, 341, 417, 425, 431, 433, 447, 448, 468, 471, 543, 551, 555, 561, 563, 568, 573, 575, 592, 605, 614, 622, 914, 918, 940, 956, 959, 963, 970, 981, 990, 1016, 1058, 1066, 1095, 1099, 1126, 1131], "ζ = 1/2": [48, 79, 80, 81, 98, 105, 108, 117, 122, 123, 136, 138, 143, 144, 152, 154, 157, 158, 166, 168, 174, 192, 205, 207, 209, 210, 213, 222, 227, 236, 244, 251, 268, 269, 284, 285, 300, 304, 311, 325, 325, 326, 415, 423, 433, 438, 447, 457, 458, 470, 544, 552, 557, 565, 569, 570, 571, 572, 594, 602, 611, 619, 915, 916, 950, 951, 956, 962, 968, 979, 984, 1026, 1061, 1065, 1104, 1105, 1118, 1127]}, "(0, ζ, 0)": {"ζ = 0": [0, 0, 0, 66, 93, 98, 107, 108, 115, 117, 120, 130, 134, 138, 144, 150, 159, 166, 172, 177, 183, 185, 198, 202, 212, 215, 219, 223, 229, 234, 245, 248, 262, 272, 280, 289, 295, 300, 303, 310, 323, 351, 420, 426, 429, 431, 439, 444, 472, 477, 546, 547, 555, 556, 564, 567, 573, 574, 592, 602, 620, 625, 918, 919, 932, 951, 960, 964, 977, 994, 995, 998, 1056, 1064, 1088, 1093, 1123, 1138], "ζ = 1/4*": [37, 46, 66, 81, 93, 97, 103, 105, 115, 122, 124, 130, 138, 139, 146, 153, 163, 168, 176, 177, 182, 188, 197, 199, 206, 214, 219, 223, 232, 233, 240, 248, 259, 273, 282, 290, 291, 297, 303, 306, 326, 347, 419, 427, 429, 432, 441, 448, 469, 471, 542, 548, 551, 560, 565, 568, 575, 575, 592, 602, 620, 626, 918, 921, 935, 951, 959, 964, 970, 983, 996, 1015, 1060, 1064, 1092, 1095, 1121, 1134], "ζ = 1/2": [59, 72, 78, 83, 94, 95, 101, 112, 115, 123, 128, 130, 133, 146, 152, 161, 164, 168, 176, 176, 189, 189, 194, 198, 208, 211, 218, 221, 230, 233, 237, 254, 263, 272, 280, 284, 290, 292, 303, 305, 332, 338, 418, 425, 429, 434, 442, 459, 459, 467, 541, 546, 547, 561, 566, 571, 574, 578, 593, 602, 619, 626, 919, 922, 940, 950, 960, 962, 967, 976, 996, 1023, 1063, 1064, 1096, 1104, 1116, 1128]}, "(0, 0, ζ)": {"ζ = 0": [0, 0, 0, 66, 93, 98, 105, 108, 115, 117, 120, 129, 134, 144, 145, 150, 164, 166, 177, 179, 182, 185, 202, 204, 212, 215, 217, 222, 225, 234, 238, 248, 262, 267, 278, 286, 289, 295, 303, 306, 323, 364, 420, 426, 430, 431, 439, 442, 472, 477, 546, 547, 552, 555, 566, 567, 573, 574, 592, 599, 625, 626, 915, 919, 932, 951, 960, 960, 968, 994, 995, 1008, 1054, 1056, 1082, 1088, 1138, 1145], "ζ = 1/4*": [30, 33, 58, 71, 85, 88, 104, 108, 112, 114, 125, 131, 134, 145, 148, 153, 164, 166, 175, 177, 178, 183, 188, 201, 213, 215, 221, 223, 226, 230, 240, 253, 260, 268, 279, 285, 289, 295, 304, 306, 325, 364, 419, 427, 430, 432, 440, 442, 470, 477, 546, 548, 553, 555, 566, 567, 573, 574, 593, 598, 623, 628, 915, 919, 933, 951, 960, 961, 969, 993, 995, 1009, 1051, 1059, 1082, 1087, 1140, 1145], "ζ = 1/2": [58, 62, 63, 64, 76, 99, 102, 110, 112, 117, 124, 128, 134, 139, 147, 158, 160, 167, 168, 172, 176, 182, 188, 199, 214, 216, 221, 222, 227, 228, 242, 256, 258, 269, 279, 285, 288, 295, 304, 307, 326, 365, 417, 428, 429, 433, 440, 443, 468, 477, 546, 548, 553, 554, 566, 568, 572, 575, 595, 595, 623, 629, 915, 919, 934, 950, 960, 960, 970, 991, 996, 1010, 1048, 1060, 1084, 1086, 1143, 1145]}}, "density_of_states": {"bin_width_cm-1": 100, "percent_of_modes": [7, 23, 18, 6, 10, 12, 3, 0, 0, 11, 6, 3]}, "mean_frequency_cm-1": 444, "mean_frequency_by_element_cm-1": {"Sr": 125, "Ca": 235, "Fe": 194, "P": 637, "O": 494}, "debye_temperature_of_the_mean_frequency_K": 853, "widest_gap_cm-1": 284, "branch_groups": [{"branches": 42, "range_cm-1": [0, 365], "kinetic_energy_percent": {"O": 48, "Sr": 14, "Fe": 14, "Ca": 14}}, {"branches": 8, "range_cm-1": [413, 477], "kinetic_energy_percent": {"O": 95}}, {"branches": 12, "range_cm-1": [540, 630], "kinetic_energy_percent": {"O": 77, "P": 22}}, {"branches": 2, "range_cm-1": [914, 922], "kinetic_energy_percent": {"O": 93}}, {"branches": 8, "range_cm-1": [932, 1026], "kinetic_energy_percent": {"O": 70, "P": 30}}, {"branches": 6, "range_cm-1": [1048, 1153], "kinetic_energy_percent": {"O": 57, "P": 43}}], "zero_point_energy_meV_per_atom": 82.7, "vibrational_free_energy_meV_per_atom": {"50 K": 82, "100 K": 81, "200 K": 72, "298 K": 56, "600 K": -26, "1000 K": -186}, "vibrational_entropy_J_per_K_mol_atoms": {"50 K": 1.3, "100 K": 4.9, "200 K": 12.4, "298 K": 18.6, "600 K": 32.5, "1000 K": 44.2}, "isochoric_heat_capacity_J_per_K_mol_atoms": {"50 K": 3.0, "100 K": 7.8, "200 K": 13.8, "298 K": 17.2, "600 K": 22.0, "1000 K": 23.7}, "isochoric_specific_heat_at_298_K_J_per_g_K": 0.599, "mean_on_site_force_constant_N_per_m": {"Sr": 98, "Ca": 155, "Fe": 156, "P": 998, "O": 323}, "rms_displacement_along_one_axis_at_298_K_Å": {"Sr": 0.095, "Ca": 0.088, "Fe": 0.088, "P": 0.076, "O": 0.1}, "rms_displacement_along_one_axis_at_0_K_Å": {"Sr": 0.043, "Ca": 0.048, "Fe": 0.045, "P": 0.041, "O": 0.06}, "rms_displacement_by_axis_at_298_K_Å": {"Sr": {"a": 0.109, "b": 0.096, "c": 0.087}, "Ca": {"a": 0.095, "b": 0.085, "c": 0.084}, "Fe": {"a": 0.09, "b": 0.096, "c": 0.087}, "P": {"a": 0.077, "b": 0.074, "c": 0.077}, "O": {"a": 0.103, "b": 0.099, "c": 0.098}}}, "structure": {"cell": {"a": 5.628, "b": 6.863, "c": 9.485, "alpha": 109.29, "beta": 101.3, "gamma": 98.47}, "sites": [["Sr", "2i", 0.2336, 0.1928, 0.438], ["Ca", "2i", 0.4858, 0.5826, 0.8378], ["Fe", "2i", 0.1296, 0.8405, 0.0582], ["P", "2i", 0.1164, 0.5843, 0.2813], ["P", "2i", 0.3398, 0.0362, 0.797], ["O", "2i", 0.079, 0.4166, 0.1155], ["O", "2i", 0.1104, 0.4573, 0.658], ["O", "2i", 0.128, 0.963, 0.865], ["O", "2i", 0.1589, 0.8035, 0.2702], ["O", "2i", 0.2384, 0.001, 0.628], ["O", "2i", 0.353, 0.5547, 0.3785], ["O", "2i", 0.4534, 0.0906, 0.1864], ["O", "2i", 0.4706, 0.271, 0.8999]], "relaxed_in": "r²SCAN+U (U = 2.5 eV on Fe)", "starting_structure": "a calculated one from the Materials Project"}, "ground_state": {"method": "r²SCAN+U", "program": "dft", "energy_above_hull_meV_per_atom": 15, "magnetic_order": "antiferromagnetic"}, "notes_on_the_results": {"notes": ["The zone's boundary is listed only where a wave doubles the cell. The softest mode there has 41% of its kinetic energy on Sr, 28% on O and 12% on P, and moves the atoms mostly along a.", "The forces are those of its calculated antiferromagnetic order at 0 K.", "The remaining notes are on the crystal's structure and ground state.", "The lowest calculated mixture of competing phases rests on the fitted energy of Fe, with which that metal's compounds are usually off by 0.1 eV for each of its atoms, and seldom by over 0.3. Alloys and other metal-rich compounds of Fe are left out in r²SCAN+U, and one of them might lower the mixture."]}, "run_times": {"this_property": ["r²SCAN+U single point, 352 runs (spin-polarised): from 26 s (52 atoms, 32 k-points) to 5.9 min (104 atoms, 16 k-points) on 16 vCPUs, summing to 12 h.", "PBEsol+U single point, 3 runs (52 atoms, spin-polarised): from 9 s (18 k-points) to 58 s (64 k-points) on 16 vCPUs, summing to 95 s.", "PBEsol+U search for the lowest filling of the orbitals (52 atoms, 8 k-points, spin-polarised, light settings): 71 s on 16 vCPUs (Intel Xeon).", "PBEsol+U relaxation (52 atoms, 18 k-points, spin-polarised, 5 steps): 45 s on 16 vCPUs (Intel Xeon).", "PBEsol+U single point with band energies, 2 runs (52 atoms, 64 k-points, spin-polarised): 36 s (bands at 8 k-points) and 1.7 min (bands at 68 k-points) on 16 vCPUs.", "PBEsol+U DFPT permittivity and Born charges with their ground state (52 atoms, 18 k-points, further k-points of its own for the field's response, spin-polarised): 4.8 min on 16 vCPUs (AMD EPYC).", "phonopy, phonon spectrum and thermal properties from given force constants (26 atoms): 16 s on 4 vCPUs (AMD EPYC).", "phonopy, phonon density of states from given force constants (26 atoms): 8 s on 4 vCPUs (AMD EPYC).", "phonopy, phonon dispersion from given force constants (26 atoms): 3 s on 4 vCPUs (AMD EPYC).", "Together these used 201 vCPU-hours."]}}